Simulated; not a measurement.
{"formula": "Rb4Al2S5", "space_group": "Pna2_1", "property": "band gap", "method": {"name": "HSE06, without phonons or spin–orbit coupling, but for the values that name the coupling", "program": "dft", "known_error": "In our tests on crystals other than halides to which it gave 4 to 6 eV, HSE06 missed 14 measured band gaps by 0.4 eV on average, nearly always too narrow, and 28 edges of absorption by as much, either way."}, "notes": ["Coordinates of k are in the reciprocal axes of the conventional cell."], "values": {"band_gap_eV": 4.26, "gap_type": "indirect", "valence_top_at": "zone-boundary point k = (0, 0.5, 0.5)", "conduction_bottom_at": "Γ", "least_direct_gap_eV": 4.31, "least_direct_gap_at": "Γ", "band_gap_with_spin_orbit_eV": 4.26}, "structure": {"cell": {"a": 11.454, "b": 11.455, "c": 9.58}, "sites": [["Rb", "4a", 0.0177, 0.1087, 0], ["Rb", "4a", 0.0533, 0.5779, 0.4778], ["Rb", "4a", 0.2428, 0.3895, 0.739], ["Rb", "4a", 0.2462, 0.0751, 0.6318], ["Al", "4a", 0.0403, 0.7809, 0.9467], ["Al", "4a", 0.2502, 0.7368, 0.7646], ["S", "4a", 0.0081, 0.7467, 0.1702], ["S", "4a", 0.0887, 0.6245, 0.8143], ["S", "4a", 0.102, 0.1177, 0.3364], ["S", "4a", 0.2088, 0.8894, 0.908], ["S", "4a", 0.2366, 0.2869, 0.0437]], "relaxed_in": "r²SCAN+rVV10", "starting_structure": "a calculated one from the Materials Project"}, "ground_state": {"method": "r²SCAN+rVV10", "program": "dft", "energy_above_hull_meV_per_atom": 0, "band_gap_eV": 3.72, "magnetic_order": "none"}, "notes_on_the_results": {"notes": ["Spin–orbit coupling doesn't change the gap in r²SCAN on this structure, and so is taken not to change HSE06's."]}, "run_times": {"this_property": ["HSE06 single point with band energies (44 atoms, 4 k-points, bands at 6 k-points): 42 s on 32 vCPUs (AMD EPYC).", "r²SCAN single point (44 atoms, 8 k-points): 31 s on 4 vCPUs (AMD EPYC).", "r²SCAN single point (44 atoms, 36 k-points): 27 s on 16 vCPUs (AMD EPYC).", "r²SCAN single point with band energies, 2 runs (44 atoms, 8 k-points): 38 s (bands at 18 k-points) and 79 s (bands at 47 k-points) on 16 vCPUs (AMD EPYC).", "r²SCAN+SOC single point with band energies (44 atoms, 8 k-points, with a search for the band edges over many further k-points): 7.5 min on 16 vCPUs (AMD EPYC).", "Together these used 3.1 vCPU-hours.", "Of these, the runs added for a study of the band edges with spin–orbit coupling (methods run: r²SCAN, r²SCAN+SOC) used 2.7 vCPU-hours.", "A calculation may also rest on runs that weren't added for it."]}}